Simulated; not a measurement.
{"formula": "Li2Pd3B", "space_group": "P4_332", "property": "relaxed structure and ground state", "method": {"name": "AM05", "program": "VASP 6.6.1", "in_general": "The crystal is relaxed with density functional theory in VASP, a plane-wave PAW code, using AM05, a GGA functional, with spin. DFT starts from a learned potential's guess (PET-MAD or PET-OMat) where that lies near the starting structure, and from the starting structure too where the guess goes far. A few collinear magnetic orders are tried wherever a moment survives, and the relaxation keeps the starting symmetry unless such an order lowers it. All this is at 0 K, for perfectly ordered crystals, without zero-point energy, spin–orbit coupling, a Hubbard U or long-range dispersion forces. VASP gives the energies, forces and stresses, and our own optimiser moves the atoms and the cell, with the stress corrected for the finite cutoff."}, "values": {"volume_Å3_per_atom": 12.69, "density_g_per_cm3": 7.5, "formation_energy_eV_per_atom": -0.44, "band_gap_eV": 0.0, "magnetic_order": "none"}, "structure": {"cell": {"a": 6.728}, "sites": [["Li", "8c", 0.4442, 0.4442, 0.4442], ["Pd", "12d", 0.125, 0.6959, 0.5541], ["B", "4a", 0.125, 0.125, 0.125]], "relaxed_in": "AM05", "starting_structure": "a measured one from the Crystallography Open Database", "before_relaxation": {"space_group": "P4_332", "cell": {"a": 6.753}, "sites": [["Li", "8c", 0.4428, 0.4428, 0.4428], ["Pd", "12d", 0.125, 0.6958, 0.5542], ["B", "4a", 0.125, 0.125, 0.125]]}}, "measured": ["Measured at an unlisted temperature: a = 6.753 Å (Eibenstein and Jung, Journal of Solid State Chemistry, 1997; COD 1511224). The relaxed volume is 1.1% smaller. In the measured cell, the relaxed fractional coordinates put every atom within 0.02 Å of its measured place."], "notes_on_the_results": {"notes": ["Relaxed Li₂Pd₃B: space group P4_332, 24 atoms in the primitive cell, 12.69 Å³ per atom, 7.50 g/cm³", "Neighbours: Li has 3 Li at 2.55 Å and 9 Pd (3 at 2.71 and 6 at 2.83 Å). Pd has 2 B at 2.12 Å (152° apart), 6 Li (2 at 2.71 and 4 at 2.83 Å) and 6 Pd (4 at 2.78 and 2 at 2.95 Å). B has 6 Pd at 2.12 Å.", "Formation energy: −0.440 eV per atom, from bcc Li (space group Im-3m), fcc Pd (space group Fm-3m) and α-rhombohedral B (space group R-3m).", "Magnetism: no moments. No lower state came from starting with parallel spins.", "Band gap (AM05): none, so it is a metal. The density of states at the Fermi level, averaged over about 0.1 eV, is 0.40 per eV per atom."]}, "run_times": {"this_calculation": ["VASP, AM05 single point, 4 runs (24 atoms): from 39 s (5×5×5 k-mesh, light settings) to 2.0 min (3×3×3 k-mesh, spin-polarised, light settings) on 32 vCPUs, summing to 5.5 min.", "The learned potential PET-OMat, finite-difference Hessian to precondition DFT's relaxation (24 atoms): 9 s on 4 vCPUs (AMD EPYC).", "VASP, AM05 relaxation (24 atoms, 5×5×5 k-mesh, 3 steps): 1.9 min on 32 vCPUs (Intel Xeon).", "VASP, AM05 single point with band energies (24 atoms, 128 k-points, bands at 36 k-points): 2.9 min on 32 vCPUs (AMD EPYC).", "Together these used 5.5 vCPU-hours."]}}